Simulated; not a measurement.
{"formula": "MgIrAuZn", "space_group": "Pmmm", "property": "Bader charges", "method": {"name": "r²SCAN, with Bader's analysis of the density", "program": "our DFT code", "known_error": "In our tests on over 100 crystals, our DFT code's and VASP's mean charges of an element differed by 0.01 e in the median, and by about 0.3 e at most, in perchlorates, where our DFT code's match a calculation with all the electrons."}, "notes": ["A Bader charge is not an oxidation state: in a salt it's usually smaller, and in an alloy it also counts how the atoms share the space.", "Our own script averages the atoms' charges, and gives any maximum of the density on a bond between two like atoms of a non-metal or metalloid to those atoms.", "Electrons between the atoms, as in an electride, count as an atom's unless the density has a maximum there.", "The values leave out spin–orbit coupling."], "structure": {"cell": {"a": 3.558, "b": 4.063, "c": 4.148}, "sites": [["Mg", "1a", 0, 0, 0], ["Ir", "1d", 0.5, 0, 0.5], ["Au", "1f", 0.5, 0.5, 0], ["Zn", "1g", 0, 0.5, 0.5]], "relaxed_in": "r²SCAN", "starting_structure": "a calculated one from the Alexandria database"}, "values": {"mean_charges_e": {"Mg": 1.63, "Ir": -1.1, "Au": -0.96, "Zn": 0.43}, "mean_basin_volumes_Å3": {"Mg": 5.0, "Ir": 22.0, "Au": 21.3, "Zn": 11.7}}, "ground_state": {"method": "r²SCAN", "program": "our DFT code", "energy_above_hull_meV_per_atom": 49, "magnetic_order": "none"}, "run_times": {"this_property": ["Our DFT code, r²SCAN single point with Bader charges (4 atoms, 3,432 k-points): 32 s on 4 vCPUs (AMD EPYC)."]}}